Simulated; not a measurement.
{"formula": "Cs3InV2Cl9", "space_group": "C2/m", "property": "refractive index and optical absorption", "method": {"name": "r²SCAN+U+rVV10 by independent particles, moved to HSE06's gap, without excitons, local fields, phonons or spin–orbit coupling", "program": "dft", "known_error": "We have no test on magnets, and in our tests on 54 other crystals with direct gaps over 1.2 eV, it missed the refractive index measured below the gap by 3% on average."}, "notes": ["Spin–orbit coupling, which is left out, may change the gap and this spectrum.", "HSE06 can hold up moments and open a false gap in a compound that is really a metal, as many with one d electron or a mixed valence are.", "The onsets share the error of HSE06's gap. In our tests on 44 magnetic insulators of 3d metals, HSE06 missed the measured gap, mostly an edge of absorption, by 0.7 eV on average, and was usually too wide.", "The remaining notes are on the crystal's structure and ground state.", "In our tests on five chlorides and bromides, the gap in r²SCAN with a U was up to 1.5 eV too narrow.", "r²SCAN+U+rVV10 can choose the wrong magnetic order, or give one to a crystal that really has none.", "With a U, an order of the d orbitals can distort a crystal far more than it really does."], "caution": "Some of these results are doubtful; see the notes after them.", "values": {"refractive_index_at_long_wavelengths": 2.41, "electronic_permittivity": 5.8, "refractive_index_at_589_nm": 1.89, "refractive_index_at_589_nm_by_polarisation": {"at 35° from a": 1.59, "along b": 2.02, "at 34° from c": 2.03}, "birefringence_at_long_wavelengths": 1.205, "birefringence_at_589_nm": 0.432, "abbe_number": null, "onset_of_direct_absorption_at_1_per_μm_eV": 0.94, "onset_above_band_gap_eV": 0.01, "onset_of_direct_absorption_at_10_per_μm_eV": 0.94, "direct_absorption_at_589_nm_per_μm": 0, "efficiency_of_an_ideal_solar_cell_0.5_μm_thick_by_direct_absorption_percent": 11.4}, "structure": {"cell": {"a": 12.574, "b": 7.337, "c": 9.226, "beta": 90.48}, "sites": [["Cs", "2a", 0, 0, 0], ["Cs", "4i", 0.3325, 0, 0.34], ["In", "2c", 0, 0, 0.5], ["V", "4i", 0.3354, 0, 0.8501], ["Cl", "2b", 0, 0.5, 0], ["Cl", "4e", 0.25, 0.25, 0], ["Cl", "4i", 0.1796, 0, 0.7012], ["Cl", "8j", 0.0895, 0.2694, 0.3023]], "relaxed_in": "r²SCAN+U+rVV10 (U = 1 eV on V)", "starting_structure": "a calculated one from the Alexandria database"}, "ground_state": {"method": "r²SCAN+U+rVV10", "program": "dft", "energy_above_hull_meV_per_atom": 108, "magnetic_order": "antiferromagnetic"}, "notes_on_the_results": {"notes": ["Every transition is moved up by 0.73 eV, which makes the least direct gap 0.94 eV, as in HSE06. That is also its band gap.", "The transition across r²SCAN+U+rVV10's least direct gap is weak: its Kane energy 2|p|²/m is 0.05 eV, as a mean over polarisations. No transition at that point up to 3.0 eV higher has a mean Kane energy of 1 eV. But absorption is strong just above that gap, so the transition across the least direct gap doesn't describe the edge.", "The polarisations' onsets lie close together: their spread, from where one reaches 1 per μm to where all do, is 0.01 eV.", "Up to 8 eV, the mean ε₂, smoothed by 0.1 eV, has 5 peaks, of which the lowest in energy and the most prominent are 3.1 at 3.2 eV, 4.0 at 3.6 eV, 1.7 at 5.6 eV and 2.7 at 7.1 eV.", "The mean index rises by 0.2577 from 656 to 486 nm, for an Abbe number of 3.5, which doesn't count, since the crystal absorbs at or near those wavelengths.", "Sunlight (AM1.5G) offers 51.5 mA/cm² above the band gap of 0.94 eV, of which a film 500 nm thick on a mirror, with no reflection at its front, absorbs 19.8. With only the radiative loss of a perfect absorber with that gap, a film's efficiency would be 11.4%. That is as uncertain as the absorption near the edge.", "The shift exceeds the gap that it corrects, so the strength of the absorption near the edge is uncertain. Where that absorption is strong, the index is uncertain too, even at long wavelengths. In a magnet one shift for all transitions is crude, and those within an ion's own shell, which colour many such crystals, are missing.", "The remaining notes are on the crystal's structure and ground state.", "The crystal's relaxation began in space group P-3m1 with 15 atoms in the primitive cell, and didn't keep that symmetry."]}, "run_times": {"this_property": ["HSE06 single point with band energies, 3 runs (30 atoms, 12 k-points, spin-polarised): from 80 s (bands at 6 k-points) to 1.8 min (bands at 7 k-points) on 32 vCPUs, summing to 4.8 min.", "PBEsol+U single point, 2 runs (30 atoms, 4 k-points, spin-polarised): 10 to 11 s each on 4 vCPUs (AMD EPYC).", "PBEsol+U search for the lowest filling of the orbitals (30 atoms, 4 k-points, spin-polarised, light settings): 10 min on 4 vCPUs (AMD EPYC).", "r²SCAN+U+rVV10 single point with independent-particle optics (30 atoms, 144 k-points, 299 bands, k·p interpolation between the k-points, spin-polarised): 5.6 min on 16 vCPUs (Intel Xeon).", "r²SCAN+U+rVV10 single point with independent-particle optics (30 atoms, 144 k-points, 1 k-point for the optics, 59 empty bands, spin-polarised): 3.4 min on 16 vCPUs (Intel Xeon).", "Together these used 5.7 vCPU-hours."]}}